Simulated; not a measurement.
{"formula": "Ca2Ru2O7", "space_group": "Fd-3m", "property": "core-level shift in X-ray photoemission", "of": {"line": "O 1s", "reference": "IrO₂, in space group 136"}, "method": {"name": "r²SCAN without spin–orbit coupling, with a core electron taken out of one atom in a supercell of 88 atoms, and the valence electrons relaxed (ΔSCF). Our own script subtracts the reference crystal's result", "program": "VASP 6.6.1", "known_error": "Our only tests on magnets were ten lines of Fe, Co, Ni, NiO, Co₃Sn₂S₂, CuBi₂O₄ and VN (to which r²SCAN gives moments), of which divalent Cu's lay 1.5 eV below the measured one, and the others from 0.7 below to 0.4 above, while in ionic oxides without moments most lines were about 1 eV too high."}, "notes": ["The spins were started in the crystal's antiferromagnetic order. The reference, IrO₂, is calculated with no moments allowed, so any shift includes what the moments themselves do.", "Counted from the valence band's top, as the known error's measurements of such crystals are too, a shift tells as much of that top as of the atom's charge. Counted from the Fermi level, as most spectra are, the line would lie higher by up to that top's real distance from the conduction band. The top is r²SCAN's, whose error differs between kinds of state, so a small shift between two crystals with unlike tops may be the functional's.", "The sites of O are numbered as the structure lists them, and a value without a site is the mean over its atoms.", "A positive shift is a higher binding energy than the reference's. The initial-state part is from the level's depth in the ground state, and the screening part is positive where the hole is screened less well than in the reference. Satellites, vibrations and surfaces are left out.", "The level's depth is from the crystal's own cell, and the screening part from two runs of the supercell with the same settings, with the hole and without. There the hole's atom is a species of its own, and the others may have softer PAW files.", "The reference was calculated at its measured structure.", "The remaining notes are on the crystal's structure and ground state.", "A real form can lie above another if it is made at high pressure or temperature. DFT can also misrank two forms, as r²SCAN puts rutile above anatase, and hcp Co above bcc.", "r²SCAN can choose the wrong magnetic order, or give one to a crystal that really has none."], "caution": "Some of these results are doubtful; see the notes after them.", "values": {"binding_energy_from_the_valence_band_top_eV": 528.28, "binding_energy_shift_eV": -1.72, "initial_state_part_eV": -2.0, "screening_part_eV": 0.28, "binding_energy_from_the_valence_band_top_by_site_eV": {"O1": 526.15, "O2": 528.64}, "binding_energy_shift_by_site_eV": {"O1": -3.85, "O2": -1.36}, "initial_state_part_by_site_eV": {"O1": -4.74, "O2": -1.54}, "screening_part_by_site_eV": {"O1": 0.89, "O2": 0.18}, "counted_from": "the valence band's top", "reference_counted_from": "the Fermi level"}, "structure": {"origin_choice": 2, "cell": {"a": 10.196}, "sites": [["Ca", "16c", 0, 0, 0], ["Ru", "16d", 0.5, 0.5, 0.5], ["O", "8a", 0.125, 0.125, 0.125], ["O", "48f", 0.4311, 0.125, 0.125]], "relaxed_in": "r²SCAN", "starting_structure": "a calculated one from the Materials Project"}, "ground_state": {"method": "r²SCAN", "program": "our DFT code", "energy_above_hull_meV_per_atom": 9, "magnetic_order": "antiferromagnetic"}, "notes_on_the_results": {"notes": ["The permittivity couldn't be calculated, so the supercell is left charged, with no correction for that. The energies may be too low by 0.1 to 0.3 eV.", "The remaining notes are on the crystal's structure and ground state.", "The crystal lies 9 meV per atom above another structure of this formula, one built by analogy with a form of Ca₂Os₂O₇, in space group Ima2.", "In its magnetic order, a distortion shifts atoms by up to 0.05 Å, which is averaged out in the structure that is given.", "Without a U, the gap in r²SCAN of a compound with moments on an open d shell can be several times too narrow.", "The ground state leaves out spin–orbit coupling, which is strong on Ru, and can change or remove the moments, and with them the order and any gap."]}, "run_times": {"this_property": ["Our DFT code, PBEsol+U DFPT permittivity and Born charges with their ground state (44 atoms, 64 k-points, 240-point k-mesh for the field's response in a reduced basis, spin-polarised): 26 min on 32 vCPUs (Intel Xeon).", "Its runs, timed or not, include those on its reference."]}}